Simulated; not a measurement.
{"material": "amorphous HfO₂", "defect": "interstitial Ti", "method": "These results are calculated by density functional theory, in the hybrid HSE06 unless a key names another functional. The film is modelled by 6 periodic cells, with no surface, which were chosen from 12 for a low energy and a wide gap. First the learned potential PET-MAD-S 1.6 quenched them from the melt at about 70 K/ps, with springs to keep hot anions from pairing. r²SCAN then aged each by keeping whichever of over 100 local disturbances lowered it, and r²SCAN+rVV10 relaxed it to zero stress. Plain r²SCAN then relaxed its atoms once more. Each site is a random hollow of a cell. The film only relaxes about the defect, and isn't melted or annealed with it, so an impurity that was there during growth may be bonded otherwise. The search can move the defect by a bond or more, and to another place at each charge. Our plane-wave PAW DFT code relaxed each charge at fixed volume and spin, first in r²SCAN (500 eV) from distorted starts and from the neighbouring charges' structures, and then in HSE06 (450 eV) from the best of those, at Γ. Spin–orbit coupling and zero-point motion are left out. Charged cells have Kumagai and Oba's correction, and vertical levels that of Gake et al., both in our own code, with the film's dielectric constants from perturbation theory in r²SCAN, at Γ in one to three of its cells.", "known_error": "In our tests, mostly on vacancies, H and main-group guests in oxides and nitrides, a site's thermodynamic level in HSE06 moved by 0.05 eV in VASP at the same structures (root mean square), by 0.2 in a cell four times as large, and by 0.2 with 60% more starts, which moved a mean of six sites by 0.1. Most hardly moved, and a few by 1 eV or more. Those starts moved HSE06's vertical levels by 0.4 eV, and formation energies in both HSE06 and r²SCAN by 0.2, apart from two sites in Si₃N₄. Where we compared them, HSE06's gaps of such cells lay from about 1.5 eV under measured ones (SiO₂ and AlN) to about 1 over (Nb₂O₅), so whether a level near an edge is in a real film's gap isn't settled.", "check_against_measurements": "In HSE06, eleven vertical levels in amorphous oxides were 0.9 eV from measured absorption, photoemission and detrapping energies (root mean square), which misses our bar of 0.6, though an absorption also has the attraction that these leave out. The error in a change was 1.2 eV, against 2.1 for predicting none. HSE06's thermodynamic levels in two silicate glasses failed against redox potentials in melts: under 80% of pairs were in order, and changes were worse than predicting none. A melt compensates each charge and these cells don't, and the errors follow the defect's charge, by about 1 eV for each unit.", "definitions": "A level is the Fermi level at which two relaxed charges are equal in energy, whatever barrier lies between them. A vertical level keeps the atoms of its first charge, and has no attraction between electron and hole. Each method's edges are its own highest filled and lowest empty levels of the same cell with nothing added. They can be tail states, and they and the film's own traps can lie on the miscoordinated atoms that a fast quench leaves. U is the level at which a charge gains an electron less that at which it loses one. It is given only at sites where every carrier is on or beside the defect, and the spin on the Ti changes in both steps with no bond between anions made or broken, so its mean needn't be the difference of the mean levels. A carrier counts as spread if under about half of it lies in a sphere of 15 atoms' volume. So small a cell can't hold a shallow, hydrogen-like state. A state with no unpaired electron is spin-restricted. Each method has its own state of each charge, which is the lowest that it found, except that one with a spread carrier has to be 0.7 eV lower to count, and one with a carrier trapped elsewhere 0.5 eV. Charges that weren't tried can be lower, as the film itself can trap further carriers. A bond is any contact within 0.45 Å of the covalent radii's sum that no third atom bridges at over 80°. Formation energies have the Fermi level at the method's own valence edge, and exchange atoms with ω-Ti. They leave out what the glass itself gained, where undoing the defect shows a gain. If the Ti held all the change, its formal valence would be the charge. An atom's spin or share is that in its Voronoi cell.", "charges_tried": ["+4", "+3", "+2", "+1", "0"], "site": "2 of 6", "caution": "Some of these results are doubtful; see the notes after them.", "place_angstrom": [4.77, 1.15, 0.76], "the_host_cells_atoms_by_number_of_bonds_in_r2scan": {"Hf": {"6": 9, "7": 20, "8": 6, "9": 1}, "O": {"2": 1, "3": 37, "4": 32, "5": 2}}, "structure_before_relaxing_made_from_the_r2scan_host": {"lattice_angstrom": [[10.716, 0.198, -0.135], [0.195, 10.856, 0.181], [-0.131, 0.181, 10.721]], "positions_angstrom": {"Hf1": [1.67, 3.96, 5.41], "Hf2": [6.84, 9.04, 3.73], "Hf3": [1.4, 0.49, 5.13], "Hf4": [10.37, 1.7, 2.47], "Hf5": [6.75, 5.89, 2.44], "Hf6": [5.94, 1.47, 8.75], "Hf7": [9.3, 11.17, 10.78], "Hf8": [10.06, 5.91, 7.61], "Hf9": [9.34, 3.9, 4.69], "Hf10": [2.89, 4.46, 9.14], "Hf11": [5.9, 4.32, 7.35], "Hf12": [5.94, 4.17, 10.67], "Hf13": [2.96, 1.64, 7.52], "Hf14": [10.06, 9.2, 4.92], "Hf15": [5.26, 6.97, 9.06], "Hf16": [3.14, 9.58, 9.57], "Hf17": [7.66, 6.71, 5.67], "Hf18": [6.6, 9.41, 0.5], "Hf19": [2.44, 4.19, 1.81], "Hf20": [4.82, 9.37, 6.46], "Hf21": [9.97, 4.2, 0.06], "Hf22": [1.61, 8.99, 2.24], "Hf23": [10.19, 6.52, 2.88], "Hf24": [7.77, 9.19, 8.01], "Hf25": [6.88, 1.93, 2.2], "Hf26": [0.23, 10.12, 8.13], "Hf27": [4.4, 6.13, 4.87], "Hf28": [4.11, 7.13, 1.28], "Hf29": [2.0, 7.46, 6.84], "Hf30": [1.72, 1.21, 0.14], "Hf31": [8.98, 7.84, 10.76], "Hf32": [9.47, 2.66, 7.6], "Hf33": [4.57, 2.64, 4.63], "Hf34": [1.31, 6.86, 10.36], "Hf35": [4.22, 10.75, 2.73], "Hf36": [7.54, 0.67, 5.51], "O37": [5.91, 6.32, 6.53], "O38": [1.08, 9.46, 6.24], "O39": [8.3, 10.36, 4.19], "O40": [10.89, 7.74, 1.1], "O41": [1.42, 5.94, 8.25], "O42": [3.9, 3.96, 0.49], "O43": [8.36, 4.91, 6.44], "O44": [4.77, 8.72, 10.52], "O45": [1.63, 2.27, 1.87], "O46": [2.92, 12.92, 5.52], "O47": [9.86, 4.17, 8.78], "O48": [5.77, 6.01, 0.48], "O49": [3.08, 4.05, 3.8], "O50": [10.38, 2.18, 0.23], "O51": [2.34, 2.45, 9.4], "O52": [8.77, 2.79, 3.06], "O53": [10.02, 6.48, 9.68], "O54": [5.26, 10.09, 4.49], "O55": [4.22, 5.5, 7.98], "O56": [8.57, 6.46, 1.55], "O57": [6.48, 1.84, 4.32], "O58": [3.57, 8.38, 7.98], "O59": [6.67, 10.97, 7.29], "O60": [7.33, 10.84, 9.79], "O61": [0.13, 5.08, 4.43], "O62": [7.0, 8.8, 5.87], "O63": [0.42, 2.4, 4.34], "O64": [8.83, 2.14, 5.75], "O65": [1.35, 4.74, 10.56], "O66": [10.68, 10.97, 4.02], "O67": [6.36, 8.0, 1.96], "O68": [7.37, 2.75, 7.96], "O69": [8.59, 9.35, 1.06], "O70": [3.64, 8.67, 2.54], "O71": [2.53, 3.62, 7.25], "O72": [4.54, 1.8, 2.78], "O73": [8.55, 0.98, 1.52], "O74": [10.65, 4.05, 6.44], "O75": [2.51, 5.83, 5.66], "O76": [3.22, 0.0, 0.67], "O77": [6.55, 5.36, 8.98], "O78": [4.63, 5.95, 2.85], "O79": [8.79, 7.82, 4.11], "O80": [1.26, 8.44, 8.75], "O81": [4.18, 0.38, 8.78], "O82": [0.54, 10.55, 1.32], "O83": [3.32, 10.74, 6.54], "O84": [2.19, -0.24, 3.37], "O85": [8.21, 5.38, 3.88], "O86": [5.37, 4.34, 5.25], "O87": [2.31, 6.24, 1.68], "O88": [6.34, 3.89, 2.11], "O89": [6.27, 7.04, 4.18], "O90": [4.9, 2.24, 6.76], "O91": [5.87, 8.63, 8.04], "O92": [10.81, 4.87, 1.8], "O93": [6.27, 1.91, 0.17], "O94": [0.72, 1.14, 7.0], "O95": [8.09, 4.01, 0.23], "O96": [6.27, 10.57, 2.16], "O97": [10.72, 7.36, 6.23], "O98": [2.37, 8.43, 0.4], "O99": [3.75, 7.97, 5.53], "O100": [9.25, 10.14, 6.7], "O101": [8.51, 7.34, 7.49], "O102": [0.61, 8.02, 3.7], "O103": [9.55, 9.42, 9.36], "O104": [4.92, 3.32, 8.99], "O105": [7.22, 8.08, 9.89], "O106": [3.35, 6.57, 10.04], "O107": [1.63, 10.9, 9.43], "O108": [9.58, 1.03, 8.72], "Ti109": [4.77, 1.15, 0.76]}}, "gap_in_hse06_ev": 5.43, "gap_in_r2scan_ev": 4.33, "levels": [{"charges": "+4/+3", "above_valence_edge_in_hse06_ev": 2.88, "below_conduction_edge_in_hse06_ev": 2.55, "above_valence_edge_in_r2scan_ev": 2.46}, {"charges": "+3/+2", "above_valence_edge_in_hse06_ev": 4.02, "below_conduction_edge_in_hse06_ev": 1.41, "above_valence_edge_in_r2scan_ev": 3.03}, {"charges": "+2/+1", "above_valence_edge_in_hse06_ev": 3.63, "below_conduction_edge_in_hse06_ev": 1.8, "above_valence_edge_in_r2scan_ev": 3.0}, {"charges": "+1/0", "above_valence_edge_in_hse06_ev": 4.63, "below_conduction_edge_in_hse06_ev": 0.8, "above_valence_edge_in_r2scan_ev": 3.62}, {"charges": "+3/+1", "above_valence_edge_in_hse06_ev": 3.83, "below_conduction_edge_in_hse06_ev": 1.61, "above_valence_edge_in_r2scan_ev": 3.02}], "vertical_levels": [{"from_charge": "+4", "to_charge": "+3", "above_valence_edge_in_hse06_ev": 4.07, "below_conduction_edge_in_hse06_ev": 1.36}, {"from_charge": "+3", "to_charge": "+4", "above_valence_edge_in_hse06_ev": 1.41, "below_conduction_edge_in_hse06_ev": 4.02}, {"from_charge": "+2", "to_charge": "+3", "above_valence_edge_in_hse06_ev": 2.2, "below_conduction_edge_in_hse06_ev": 3.24}, {"from_charge": "+2", "to_charge": "+1", "above_valence_edge_in_hse06_ev": 4.43, "below_conduction_edge_in_hse06_ev": 1.0}, {"from_charge": "+1", "to_charge": "+2", "above_valence_edge_in_hse06_ev": 2.78, "below_conduction_edge_in_hse06_ev": 2.65}, {"from_charge": "0", "to_charge": "+1", "above_valence_edge_in_hse06_ev": 3.81, "below_conduction_edge_in_hse06_ev": 1.62}], "u_by_charge_in_hse06_ev": {"+3": 1.14, "+2": -0.39, "+1": 1.0}, "states_in_hse06": [{"charge": "+4", "unpaired_electrons": 0, "lowest_of_the_charges_tried_at_fermi_levels": "below 2.88 eV", "correction_included_in_hse06_ev": 2.13, "bonds_of_the_added_Ti": "O at 1.84, O at 1.89, O at 1.95, O at 1.98, O at 2.00, O at 2.21 Å", "other_minima": [{"uncorrected_energy_over_this_in_hse06_ev": 0.11, "unpaired_electrons": 0}], "unpaired_electrons_tried_in_either_method": [0], "starts": {"HSE06": 2, "r²SCAN": 11}, "largest_force_ev_per_angstrom": 0.022, "relaxed_positions_of_atoms_that_moved_over_0.15_angstrom": {"Hf2": [7.03, 9.06, 3.65], "Hf4": [10.15, 1.59, 2.52], "Hf6": [5.93, 1.31, 8.43], "Hf7": [9.15, 11.11, 10.78], "Hf11": [6.09, 4.32, 7.33], "Hf12": [6.1, 4.22, 10.63], "Hf13": [2.84, 1.55, 7.58], "Hf14": [9.91, 9.17, 5.0], "Hf19": [2.19, 4.3, 1.9], "Hf20": [4.71, 9.49, 6.55], "Hf21": [9.86, 4.32, 0.11], "Hf24": [7.85, 9.05, 7.88], "Hf25": [6.86, 2.0, 2.34], "Hf30": [1.4, 1.17, 0.01], "Hf32": [9.64, 2.57, 7.55], "Hf35": [4.25, 10.52, 2.94], "Hf36": [7.58, 0.87, 5.61], "O39": [8.23, 10.57, 4.25], "O43": [8.24, 4.74, 6.41], "O45": [2.19, 2.29, 1.52], "O50": [10.51, 2.41, 0.59], "O51": [2.72, 2.4, 9.64], "O54": [5.36, 9.93, 4.6], "O55": [4.37, 5.36, 8.11], "O56": [8.63, 6.14, 1.33], "O59": [6.58, 10.73, 7.1], "O60": [7.27, 10.99, 9.86], "O62": [7.84, 8.66, 5.78], "O63": [0.43, 2.38, 4.17], "O64": [9.09, 2.14, 5.63], "O68": [7.52, 2.29, 7.56], "O71": [2.39, 3.55, 7.41], "O76": [3.36, 0.21, 0.69], "O77": [6.71, 5.38, 8.97], "O79": [8.85, 7.97, 3.65], "O81": [4.24, 0.15, 8.6], "O83": [3.15, 10.74, 6.5], "O85": [8.33, 5.5, 3.87], "O86": [5.19, 4.32, 5.35], "O90": [4.81, 2.1, 6.75], "O91": [5.95, 8.44, 7.77], "O93": [5.82, 1.93, 0.49], "O95": [8.09, 3.54, 0.15], "O100": [9.26, 10.39, 6.85], "O101": [8.5, 7.13, 7.63], "O104": [5.39, 3.18, 8.97], "O107": [1.86, 11.01, 9.22], "O108": [9.99, 1.16, 9.06], "Ti109": [4.01, 2.04, 0.8]}}, {"charge": "+3", "unpaired_electrons": 1, "carriers": "on or beside the defect", "lowest_of_the_charges_tried_at_fermi_levels": "above 2.88 eV and below 3.83 eV", "correction_included_in_hse06_ev": 1.43, "bonds_of_the_added_Ti": "O at 1.90, O at 1.96, O at 2.07, O at 2.12, O at 2.12, O at 2.44 Å", "atoms_with_most_spin": [{"atom": "Ti109", "spin": 0.87}], "other_minima": [{"uncorrected_energy_over_this_in_hse06_ev": 0.18, "unpaired_electrons": 1}], "unpaired_electrons_tried_in_either_method": [1], "starts": {"HSE06": 3, "r²SCAN": 15}, "largest_force_ev_per_angstrom": 0.019, "relaxed_positions_of_atoms_that_moved_over_0.15_angstrom": {"Hf1": [1.94, 4.17, 5.38], "Hf2": [7.18, 9.05, 3.68], "Hf4": [10.12, 1.48, 2.42], "Hf6": [5.99, 1.35, 8.42], "Hf7": [9.05, 11.05, 10.71], "Hf9": [9.61, 3.86, 4.55], "Hf10": [2.76, 4.59, 9.21], "Hf11": [5.13, 4.28, 7.29], "Hf14": [10.01, 9.08, 5.02], "Hf16": [3.18, 9.58, 9.74], "Hf17": [7.8, 6.44, 5.67], "Hf18": [6.36, 9.55, 0.55], "Hf19": [2.11, 4.12, 1.75], "Hf20": [4.77, 9.57, 6.63], "Hf21": [9.75, 4.43, 0.06], "Hf22": [1.47, 9.12, 2.44], "Hf24": [7.88, 8.93, 7.78], "Hf27": [4.52, 6.38, 4.91], "Hf30": [1.08, 1.37, -0.24], "Hf31": [8.81, 7.84, 10.72], "Hf32": [9.73, 2.59, 7.46], "Hf33": [4.39, 2.53, 4.52], "Hf35": [4.4, 10.38, 2.94], "Hf36": [7.61, 0.91, 5.64], "O37": [6.08, 5.69, 6.17], "O39": [8.38, 10.58, 4.34], "O43": [8.79, 4.76, 6.3], "O44": [4.76, 8.53, 10.52], "O45": [2.17, 1.99, 1.31], "O46": [2.82, 12.97, 5.62], "O49": [2.84, 3.72, 3.53], "O50": [10.37, 2.54, 0.61], "O54": [5.47, 9.87, 4.64], "O55": [4.01, 5.82, 7.87], "O56": [8.58, 6.14, 1.27], "O57": [6.41, 1.98, 4.41], "O58": [3.64, 8.5, 8.12], "O59": [6.62, 10.63, 7.14], "O60": [7.17, 11.01, 9.9], "O61": [0.36, 5.06, 4.36], "O62": [8.02, 8.51, 5.71], "O63": [0.43, 2.2, 4.04], "O64": [9.17, 2.12, 5.57], "O65": [1.2, 4.74, 10.5], "O66": [10.83, 10.62, 3.76], "O68": [7.67, 2.07, 7.57], "O69": [8.44, 9.31, 1.02], "O70": [3.51, 8.57, 2.69], "O71": [2.93, 3.68, 7.35], "O72": [4.52, 1.62, 2.69], "O73": [8.39, 0.99, 1.4], "O74": [11.02, 3.94, 6.41], "O75": [2.53, 6.05, 5.57], "O76": [4.14, -0.27, 0.62], "O77": [6.21, 5.29, 8.88], "O79": [8.98, 8.01, 3.52], "O81": [4.24, 0.21, 8.52], "O82": [0.43, 10.66, 1.18], "O83": [3.21, 10.8, 6.41], "O84": [2.32, -0.13, 3.33], "O85": [8.45, 5.48, 3.82], "O86": [4.38, 4.33, 5.3], "O89": [6.45, 7.13, 4.24], "O90": [4.92, 2.11, 6.67], "O91": [6.02, 8.12, 7.46], "O93": [5.9, 1.97, 0.49], "O95": [7.98, 3.67, -0.05], "O96": [6.45, 10.57, 2.36], "O98": [2.31, 8.51, 0.56], "O99": [3.76, 8.1, 5.67], "O100": [9.31, 10.31, 6.84], "O101": [8.48, 6.98, 7.62], "O102": [0.76, 7.88, 3.79], "O104": [5.06, 3.09, 9.01], "O105": [7.1, 8.23, 9.73], "O107": [1.84, 10.99, 9.32], "O108": [9.96, 1.18, 9.03], "Ti109": [4.01, 1.85, 0.65]}}, {"charge": "+2", "unpaired_electrons": 0, "carriers": "on or beside the defect", "correction_included_in_hse06_ev": 0.87, "bonds_of_the_added_Ti": "O at 1.91, O at 1.95, O at 2.00, O at 2.06, O at 2.08 Å", "other_minima": [{"uncorrected_energy_over_this_in_hse06_ev": -0.08, "unpaired_electrons": 2, "carriers": "some trapped elsewhere in the film"}, {"uncorrected_energy_over_this_in_hse06_ev": 0.16, "unpaired_electrons": 2}, {"uncorrected_energy_over_this_in_hse06_ev": 0.34, "unpaired_electrons": 2}, {"uncorrected_energy_over_this_in_hse06_ev": 0.46, "unpaired_electrons": 0}], "unpaired_electrons_tried_in_either_method": [0, 2], "starts": {"HSE06": 7, "r²SCAN": 25}, "largest_force_ev_per_angstrom": 0.034, "relaxed_positions_of_atoms_that_moved_over_0.15_angstrom": {"Hf1": [1.98, 4.25, 5.35], "Hf2": [7.23, 9.04, 3.77], "Hf4": [10.15, 1.49, 2.37], "Hf6": [6.04, 1.42, 8.46], "Hf7": [9.09, 11.06, 10.68], "Hf9": [9.64, 3.85, 4.53], "Hf10": [2.71, 4.59, 9.21], "Hf11": [5.09, 4.35, 7.31], "Hf14": [10.06, 9.05, 5.04], "Hf15": [5.17, 7.13, 9.1], "Hf16": [3.36, 9.95, 10.04], "Hf17": [7.85, 6.44, 5.68], "Hf18": [6.45, 9.53, 0.66], "Hf19": [2.03, 4.15, 1.77], "Hf20": [4.74, 9.64, 6.79], "Hf21": [9.72, 4.36, 0.04], "Hf22": [1.47, 9.14, 2.42], "Hf24": [7.87, 8.93, 7.81], "Hf27": [4.55, 6.46, 4.99], "Hf28": [4.03, 7.05, 1.39], "Hf29": [2.12, 7.54, 6.99], "Hf30": [1.2, 1.27, -0.28], "Hf31": [8.81, 7.82, 10.72], "Hf32": [9.82, 2.58, 7.45], "Hf33": [4.44, 2.59, 4.54], "Hf34": [1.24, 7.01, 10.39], "Hf35": [4.46, 10.29, 3.11], "Hf36": [7.63, 0.91, 5.68], "O37": [6.14, 5.7, 6.23], "O39": [8.43, 10.57, 4.39], "O42": [3.78, 3.74, 0.42], "O43": [8.85, 4.77, 6.28], "O44": [4.79, 8.56, 10.62], "O45": [2.1, 2.08, 1.36], "O46": [2.84, 13.04, 5.6], "O48": [5.73, 5.98, 0.64], "O49": [2.88, 3.76, 3.51], "O50": [10.38, 2.48, 0.53], "O51": [1.97, 2.63, 9.14], "O54": [5.53, 9.81, 4.77], "O55": [3.96, 6.0, 7.77], "O56": [8.56, 6.16, 1.3], "O58": [3.59, 8.68, 8.3], "O59": [6.63, 10.66, 7.2], "O60": [7.16, 11.03, 9.95], "O61": [0.39, 5.06, 4.32], "O62": [8.04, 8.51, 5.76], "O63": [0.45, 2.2, 4.0], "O64": [9.17, 2.15, 5.58], "O65": [1.2, 4.81, 10.52], "O66": [10.86, 10.62, 3.75], "O68": [7.74, 2.06, 7.61], "O70": [3.51, 8.55, 2.72], "O71": [3.01, 3.77, 7.31], "O72": [4.43, 1.53, 2.77], "O73": [8.4, 0.98, 1.39], "O74": [11.08, 3.94, 6.38], "O75": [2.52, 6.13, 5.53], "O76": [4.35, -0.3, 0.79], "O77": [6.05, 5.32, 8.96], "O78": [4.68, 6.05, 3.03], "O79": [8.99, 7.97, 3.58], "O80": [1.08, 8.31, 8.76], "O81": [4.27, 0.34, 8.48], "O82": [0.4, 10.61, 1.19], "O83": [3.25, 10.88, 6.33], "O84": [2.34, -0.14, 3.28], "O85": [8.45, 5.45, 3.82], "O86": [4.41, 4.4, 5.29], "O89": [6.47, 7.12, 4.29], "O90": [4.99, 2.2, 6.65], "O91": [5.99, 8.16, 7.52], "O93": [5.82, 1.96, 0.53], "O95": [7.9, 3.69, 0.0], "O96": [6.52, 10.57, 2.49], "O98": [2.32, 8.58, 0.52], "O99": [3.78, 8.15, 5.81], "O100": [9.31, 10.31, 6.84], "O101": [8.46, 6.97, 7.65], "O102": [0.75, 7.89, 3.76], "O104": [5.01, 3.11, 9.01], "O105": [7.09, 8.22, 9.77], "O107": [1.86, 10.91, 9.16], "O108": [10.02, 1.12, 8.99], "Ti109": [3.91, 1.73, 0.85]}}, {"charge": "+1", "unpaired_electrons": 1, "carriers": "on or beside the defect", "lowest_of_the_charges_tried_at_fermi_levels": "above 3.83 eV and below 4.63 eV", "correction_included_in_hse06_ev": 0.34, "bonds_of_the_added_Ti": "O at 2.00, O at 2.01, O at 2.07, O at 2.09, O at 2.17 Å", "atoms_with_most_spin": [{"atom": "Ti109", "spin": 0.87}], "other_minima": [{"uncorrected_energy_over_this_in_hse06_ev": 0.63, "unpaired_electrons": 3, "carriers": "some trapped elsewhere in the film"}], "unpaired_electrons_tried_in_either_method": [1, 3], "starts": {"HSE06": 5, "r²SCAN": 30}, "largest_force_ev_per_angstrom": 0.019, "relaxed_positions_of_atoms_that_moved_over_0.15_angstrom": {"Hf1": [1.98, 4.26, 5.35], "Hf2": [7.22, 9.05, 3.78], "Hf4": [10.18, 1.53, 2.34], "Hf6": [6.04, 1.43, 8.48], "Hf7": [9.09, 11.08, 10.7], "Hf9": [9.64, 3.86, 4.53], "Hf10": [2.72, 4.58, 9.26], "Hf11": [5.07, 4.36, 7.33], "Hf12": [5.82, 4.21, 10.76], "Hf14": [10.07, 9.07, 5.02], "Hf15": [5.13, 7.18, 9.07], "Hf16": [3.35, 9.98, 10.09], "Hf17": [7.86, 6.44, 5.69], "Hf18": [6.46, 9.5, 0.65], "Hf19": [2.06, 4.13, 1.77], "Hf20": [4.74, 9.65, 6.78], "Hf21": [9.73, 4.34, 0.03], "Hf22": [1.49, 9.19, 2.41], "Hf24": [7.88, 8.94, 7.8], "Hf25": [6.88, 1.95, 2.35], "Hf27": [4.55, 6.46, 5.04], "Hf28": [4.01, 7.04, 1.4], "Hf29": [2.15, 7.53, 7.0], "Hf30": [1.19, 1.21, -0.29], "Hf31": [8.81, 7.81, 10.7], "Hf32": [9.81, 2.58, 7.45], "Hf33": [4.44, 2.6, 4.56], "Hf34": [1.23, 7.01, 10.39], "Hf35": [4.48, 10.35, 3.06], "Hf36": [7.63, 0.91, 5.69], "O37": [6.17, 5.63, 6.22], "O39": [8.43, 10.57, 4.41], "O42": [3.76, 3.84, 0.47], "O43": [8.86, 4.77, 6.29], "O44": [4.77, 8.54, 10.63], "O45": [1.98, 2.11, 1.36], "O46": [2.84, 13.06, 5.62], "O48": [5.72, 5.99, 0.68], "O49": [2.89, 3.76, 3.52], "O50": [10.29, 2.43, 0.46], "O51": [2.15, 2.57, 9.27], "O54": [5.52, 9.85, 4.75], "O55": [3.96, 6.08, 7.67], "O56": [8.55, 6.19, 1.32], "O57": [6.44, 1.96, 4.43], "O58": [3.59, 8.69, 8.29], "O59": [6.63, 10.67, 7.21], "O60": [7.17, 11.05, 9.96], "O61": [0.39, 5.07, 4.3], "O62": [8.05, 8.51, 5.76], "O63": [0.46, 2.22, 4.02], "O64": [9.16, 2.16, 5.57], "O65": [1.18, 4.8, 10.52], "O66": [10.86, 10.66, 3.75], "O68": [7.74, 2.06, 7.62], "O70": [3.52, 8.6, 2.67], "O71": [2.99, 3.78, 7.35], "O72": [4.48, 1.57, 2.8], "O73": [8.4, 0.98, 1.42], "O74": [11.08, 3.95, 6.38], "O75": [2.5, 6.16, 5.5], "O76": [4.46, -0.3, 0.74], "O77": [5.96, 5.35, 8.98], "O78": [4.66, 6.08, 3.07], "O79": [8.99, 7.98, 3.57], "O80": [1.08, 8.31, 8.75], "O81": [4.28, 0.35, 8.5], "O82": [0.37, 10.59, 1.2], "O83": [3.25, 10.89, 6.35], "O84": [2.35, -0.13, 3.32], "O85": [8.45, 5.46, 3.84], "O86": [4.37, 4.41, 5.32], "O88": [6.35, 3.96, 2.24], "O89": [6.46, 7.14, 4.32], "O91": [6.0, 8.16, 7.48], "O92": [10.71, 4.74, 1.79], "O93": [5.84, 1.99, 0.57], "O95": [7.89, 3.77, -0.05], "O96": [6.55, 10.57, 2.5], "O98": [2.3, 8.57, 0.5], "O99": [3.78, 8.18, 5.79], "O100": [9.31, 10.32, 6.84], "O101": [8.46, 6.97, 7.66], "O102": [0.75, 7.92, 3.73], "O103": [9.41, 9.41, 9.29], "O104": [5.01, 3.11, 9.04], "O105": [7.07, 8.23, 9.76], "O107": [1.89, 10.92, 9.08], "O108": [10.02, 1.1, 8.97], "Ti109": [3.88, 1.7, 0.83]}}, {"charge": "0", "unpaired_electrons": 0, "carriers": "on or beside the defect", "lowest_of_the_charges_tried_at_fermi_levels": "above 4.63 eV", "bonds_of_the_added_Ti": "O at 1.98, O at 2.03, O at 2.04, O at 2.05, O at 2.23 Å", "other_minima": [{"uncorrected_energy_over_this_in_hse06_ev": -0.23, "unpaired_electrons": 2, "carriers": "some trapped elsewhere in the film"}, {"uncorrected_energy_over_this_in_hse06_ev": 0.17, "unpaired_electrons": 2, "carriers": "some trapped elsewhere in the film"}, {"uncorrected_energy_over_this_in_hse06_ev": 0.54, "unpaired_electrons": 0}, {"uncorrected_energy_over_this_in_hse06_ev": 0.64, "unpaired_electrons": 4, "carriers": "some trapped elsewhere in the film"}, {"uncorrected_energy_over_this_in_hse06_ev": 0.76, "unpaired_electrons": 4, "carriers": "some trapped elsewhere in the film"}], "unpaired_electrons_tried_in_either_method": [0, 2, 4], "starts": {"HSE06": 6, "r²SCAN": 26}, "largest_force_ev_per_angstrom": 0.025, "relaxed_positions_of_atoms_that_moved_over_0.15_angstrom": {"Hf1": [1.99, 4.28, 5.36], "Hf2": [7.19, 9.08, 3.83], "Hf4": [10.14, 1.52, 2.38], "Hf6": [6.04, 1.44, 8.53], "Hf7": [9.09, 11.06, 10.71], "Hf8": [10.19, 5.83, 7.61], "Hf9": [9.65, 3.88, 4.54], "Hf10": [2.71, 4.52, 9.32], "Hf11": [5.07, 4.35, 7.34], "Hf12": [5.81, 4.22, 10.78], "Hf14": [10.08, 9.08, 5.01], "Hf15": [5.1, 7.22, 9.03], "Hf16": [3.38, 10.01, 10.16], "Hf17": [7.88, 6.46, 5.7], "Hf18": [6.49, 9.44, 0.64], "Hf19": [2.04, 4.12, 1.8], "Hf20": [4.74, 9.69, 6.76], "Hf21": [9.74, 4.32, 0.03], "Hf22": [1.57, 9.27, 2.4], "Hf23": [10.3, 6.6, 2.79], "Hf24": [7.89, 8.96, 7.8], "Hf25": [6.85, 1.96, 2.37], "Hf27": [4.57, 6.48, 5.12], "Hf28": [4.01, 7.01, 1.41], "Hf29": [2.17, 7.54, 7.0], "Hf30": [1.22, 1.15, -0.21], "Hf31": [8.82, 7.78, 10.69], "Hf32": [9.82, 2.57, 7.47], "Hf33": [4.43, 2.59, 4.57], "Hf35": [4.5, 10.4, 2.94], "Hf36": [7.63, 0.93, 5.71], "O37": [6.23, 5.55, 6.2], "O39": [8.44, 10.59, 4.43], "O40": [10.75, 7.69, 1.02], "O42": [3.76, 3.84, 0.51], "O43": [8.89, 4.79, 6.3], "O44": [4.77, 8.51, 10.65], "O45": [2.03, 2.1, 1.37], "O46": [2.83, 13.07, 5.65], "O48": [5.73, 5.98, 0.74], "O49": [2.88, 3.75, 3.54], "O50": [10.32, 2.43, 0.51], "O51": [2.09, 2.55, 9.28], "O54": [5.53, 9.95, 4.79], "O55": [4.02, 6.18, 7.51], "O56": [8.54, 6.2, 1.34], "O57": [6.44, 1.99, 4.45], "O58": [3.6, 8.69, 8.29], "O59": [6.65, 10.68, 7.24], "O60": [7.19, 11.03, 9.97], "O61": [0.4, 5.08, 4.3], "O62": [8.08, 8.53, 5.78], "O63": [0.45, 2.25, 4.02], "O64": [9.17, 2.17, 5.6], "O65": [1.17, 4.78, 10.54], "O66": [10.85, 10.7, 3.78], "O67": [6.42, 8.06, 2.12], "O68": [7.74, 2.08, 7.65], "O71": [3.01, 3.81, 7.38], "O72": [4.54, 1.63, 2.78], "O73": [8.39, 0.99, 1.41], "O74": [11.1, 3.95, 6.39], "O75": [2.49, 6.18, 5.48], "O76": [4.62, -0.26, 0.63], "O77": [5.88, 5.36, 8.99], "O78": [4.66, 6.1, 3.12], "O79": [8.98, 7.98, 3.6], "O80": [1.06, 8.28, 8.73], "O81": [4.29, 0.35, 8.49], "O82": [0.34, 10.59, 1.24], "O83": [3.22, 10.9, 6.41], "O84": [2.38, -0.2, 3.47], "O85": [8.45, 5.46, 3.86], "O86": [4.34, 4.41, 5.34], "O88": [6.37, 3.97, 2.24], "O89": [6.45, 7.17, 4.39], "O91": [6.01, 8.17, 7.44], "O92": [10.7, 4.75, 1.81], "O93": [5.86, 2.01, 0.55], "O95": [7.89, 3.81, -0.09], "O96": [6.57, 10.57, 2.5], "O99": [3.77, 8.23, 5.76], "O100": [9.32, 10.35, 6.87], "O101": [8.48, 6.98, 7.68], "O102": [0.75, 7.97, 3.69], "O104": [4.98, 3.11, 9.05], "O105": [7.06, 8.22, 9.75], "O107": [1.89, 10.89, 9.14], "O108": [10.02, 1.09, 9.01], "Ti109": [3.88, 1.64, 0.85]}}], "notes_on_the_results": {"caution": ["This cell began to crystallise in the search, at one charge or more, by the strength of its Bragg reflections. So its levels and bonds needn't be an amorphous film's, and its searched states are given no formation energy."]}}